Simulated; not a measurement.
{"formula": "Rb2AgCdCl5", "space_group": "Cmc2_1", "property": "electric field gradients and quadrupole couplings", "method": {"name": "r²SCAN+rVV10", "program": "dft", "known_error": "In our tests on 74 crystals, 83 quadrupole couplings of various elements lay typically 10% from the measured ones, and within 25% four times in five, though small ones can be far off."}, "notes": ["The gradients are for atoms at rest. Vzz is the tensor's principal value of largest size. A coupling is the size of eQVzz/h, for the isotope's tabulated quadrupole moment Q (Stone, IAEA, INDC(NDS)-0833, 2021). A site's number counts its element's sites in the structure's order.", "The remaining notes are on the crystal's structure and ground state.", "r²SCAN+rVV10 puts Cu's and Ag's filled d levels too high, so such a compound's gap is typically 1 to 2 eV too narrow, and can close."], "caution": "Some of these results are doubtful; see the notes after them.", "values": {"sites": {"Rb1": {"Vzz_1e21_V_per_m2": -5.11, "asymmetry": 0.24, "isotope": "87Rb", "quadrupole_coupling_size_MHz": 16.5, "highest_NQR_line_MHz": 8.33}, "Rb2": {"Vzz_1e21_V_per_m2": -2.07, "asymmetry": 0.35, "isotope": "87Rb", "quadrupole_coupling_size_MHz": 6.68, "highest_NQR_line_MHz": 3.41}, "Ag": {"Vzz_1e21_V_per_m2": 12.2, "asymmetry": 0.6}, "Cd": {"Vzz_1e21_V_per_m2": 4.92, "asymmetry": 0.95}, "Cl1": {"Vzz_1e21_V_per_m2": -4.19, "asymmetry": 0.64, "Vzz_axis": "at 59° to its shortest bond (to Ag)", "isotope": "35Cl", "quadrupole_coupling_size_MHz": 8.27, "highest_NQR_line_MHz": 4.41}, "Cl2": {"Vzz_1e21_V_per_m2": -7.33, "asymmetry": 0.75, "Vzz_axis": "along b", "isotope": "35Cl", "quadrupole_coupling_size_MHz": 14.5, "highest_NQR_line_MHz": 7.89}, "Cl3": {"Vzz_1e21_V_per_m2": 5.88, "asymmetry": 0.96, "Vzz_axis": "along a", "isotope": "35Cl", "quadrupole_coupling_size_MHz": 11.6, "highest_NQR_line_MHz": 6.64}, "Cl4": {"Vzz_1e21_V_per_m2": 9.43, "asymmetry": 0.21, "Vzz_axis": "along b (towards a neighbouring Cd)", "isotope": "35Cl", "quadrupole_coupling_size_MHz": 18.6, "highest_NQR_line_MHz": 9.38}, "Cl5": {"Vzz_1e21_V_per_m2": 8.2, "asymmetry": 0.16, "Vzz_axis": "towards a neighbouring Ag", "isotope": "35Cl", "quadrupole_coupling_size_MHz": 16.2, "highest_NQR_line_MHz": 8.13}}}, "structure": {"cell": {"a": 4.105, "b": 18.125, "c": 13.231}, "sites": [["Rb", "4a", 0, 0.1087, 0], ["Rb", "4a", 0, 0.1373, 0.3821], ["Ag", "4a", 0, 0.4701, 0.2352], ["Cd", "4a", 0, 0.2084, 0.6738], ["Cl", "4a", 0, 0.0658, 0.6322], ["Cl", "4a", 0, 0.2833, 0.042], ["Cl", "4a", 0, 0.3106, 0.3061], ["Cl", "4a", 0, 0.35, 0.6887], ["Cl", "4a", 0, 0.4924, 0.9132]], "relaxed_in": "r²SCAN+rVV10", "starting_structure": "a calculated one from the Alexandria database"}, "ground_state": {"method": "r²SCAN+rVV10", "program": "dft", "energy_above_hull_meV_per_atom": 25, "magnetic_order": "none"}, "notes_on_the_results": {"notes": ["By Löwdin's projections, Cl2's p orbital along the axis of Vzz holds 1.96 electrons, and the two across it 1.88 each on average; Cl4's p orbital along the axis of Vzz holds 1.83 electrons, and the two across it 1.95 each on average; Cl5's p orbital along the axis of Vzz holds 1.83 electrons, and the two across it 1.95 each on average. These counts move charge from anions to cations, so they compare only between sites with like neighbours, and to about 0.03 electron. In our tests an imbalance of under 0.2 electron followed the gradient poorly.", "Where the asymmetry is near 1, Vzz's sign and axis say little.", "The remaining notes are on the crystal's structure and ground state.", "The crystal's relaxation moved far from the starting structure."]}, "run_times": {"this_property": ["r²SCAN+rVV10 single point with electric field gradients (18 atoms, 80 k-points): 18 s on 16 vCPUs (Intel Xeon).", "r²SCAN+rVV10 single point (18 atoms, 80 k-points): 34 s on 16 vCPUs (Intel Xeon).", "Together these used 14 vCPU-minutes."]}}